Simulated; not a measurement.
{"formula": "CuCl", "space_group": "F-43m", "property": "Bader charges", "method": {"name": "r²SCAN, with Bader's analysis of the density", "program": "our DFT code", "known_error": "In our tests on over 100 crystals, our DFT code's and VASP's mean charges of an element differed by 0.01 e in the median, and by about 0.3 e at most, in perchlorates, where our DFT code's match a calculation with all the electrons."}, "notes": ["A Bader charge is not an oxidation state: in a salt it's usually smaller, and in an alloy it also counts how the atoms share the space.", "Our own script averages the atoms' charges, and gives any maximum of the density on a bond between two like atoms of a non-metal or metalloid to those atoms.", "The remaining notes are on the crystal's structure and ground state.", "Another structure of this formula, one from Alexandria in space group I4/m, lies 24 meV per atom below the crystal.", "A real form can lie above another if it is made at high pressure or temperature. DFT can also misrank two forms, as r²SCAN puts rutile above anatase, and hcp Co above bcc.", "r²SCAN binds monovalent Cu in halides too weakly against divalent Cu and the metal, by 0.3 to 0.5 eV for each Cu atom in our tests against measurement. So it makes the real CuCl, CuBr and CuI unstable, and halides with less Cu too stable.", "r²SCAN puts Cu's and Ag's filled d levels too high, so such a compound's gap is typically 1 to 2 eV too narrow, and can close."], "structure": {"cell": {"a": 5.357}, "sites": [["Cu", "4a", 0, 0, 0], ["Cl", "4c", 0.25, 0.25, 0.25]], "relaxed_in": "r²SCAN", "starting_structure": "a measured one from the Crystallography Open Database"}, "values": {"mean_charges_e": {"Cu": 0.65, "Cl": -0.65}, "mean_basin_volumes_Å3": {"Cu": 14.4, "Cl": 24.0}}, "ground_state": {"method": "r²SCAN", "program": "our DFT code", "energy_above_hull_meV_per_atom": 53, "magnetic_order": "none"}, "run_times": {"this_property": ["Our DFT code, r²SCAN single point with Bader charges (2 atoms, 1,024 k-points): 2 s on 4 vCPUs (AMD EPYC)."]}}